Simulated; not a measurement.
{"formula": "Sn2MoO6", "space_group": "P4_2/mnm", "property": "surface energy and band edges", "of": {"face": "(0 0 1)", "termination": "SnO2, with MoO2 at 1.60 Å beneath it as cut"}, "method": {"name": "r²SCAN+U (U = 2.7 eV on Mo) on a slab", "program": "dft", "known_error": "Magnets with a gap are untested, and on ten faces of other crystals ionisation energies were on average 0.8 eV too low in r²SCAN and 0.4 eV off in HSE06, and up to 1.7 and 1.1 too low. No slab in those tests had a U."}, "notes": ["The slab was started in the crystal's magnetic order, and no other was tried at the face.", "The band edges are the crystal's own, and leave out the face's states in the gap.", "The moments are sizes, for each element's outermost atoms, however deep those lie. Each is within a sphere whose radius is about 0.4 of its atom's shortest bond, so a change in that bond at the face changes the value by that alone.", "The cut breaks 17.9 Sn–O (2.07 Å) bonds per nm², for the two new faces together.", "The slab is bare and stoichiometric. A learned potential (PET-OMat) chose its cut and starting positions, from which r²SCAN+U relaxed it, with its middle held. A reconstruction may have been missed.", "The values leave out spin–orbit coupling.", "The remaining notes are on the crystal's structure and ground state.", "The gap in r²SCAN+U may be too narrow, but a U on Mo or W can also open a gap in a crystal that is really a metal.", "r²SCAN+U can choose the wrong magnetic order, or give one to a crystal that really has none."], "caution": "Some of these results are doubtful; see the notes after them.", "values": {"surface_energy_J_per_m2": 1.28, "ionisation_energy_eV": 5.08, "electron_affinity_eV": 3.49, "gap_at_face_eV": 1.45, "empty_surface_states_below_conduction_bottom_eV": 0.14, "tensile_surface_stress_averaged_over_directions_N_per_m": -1.0, "outer_atoms_move_out_from_slab_middle_A": {"O": -0.38, "Sn": 0.17}, "moment_within_spheres_of_topmost_atoms_μB": {"Mo": 0.0}, "their_moment_within_spheres_in_the_crystal_μB": {"Mo": 1.13}}, "structure": {"cell": {"a": 4.725, "c": 9.626}, "sites": [["Sn", "4e", 0, 0, 0.3329], ["Mo", "2a", 0, 0, 0], ["O", "4f", 0.3011, 0.3011, 0], ["O", "8j", 0.3061, 0.3061, 0.3344]], "relaxed_in": "r²SCAN+U (U = 2.7 eV on Mo)", "starting_structure": "a calculated one from the Alexandria database", "slab": {"atoms": 108, "thickness_A": 28.9, "surface_cell": {"a": 4.73, "b": 9.45, "gamma": 90.0}}}, "ground_state": {"method": "r²SCAN+U", "program": "dft", "energy_above_hull_meV_per_atom": 17, "magnetic_order": "antiferromagnetic"}, "notes_on_the_results": {"notes": ["A calculation of the band edges in HSE06 failed.", "In the slab's middle, the orbitals that have a U started from the crystal's own filling. Near its faces they went on from a thinner slab's, which had started from that too. The free atoms were slightly shaken. Some or all of the outer Mo ions ended in another filling than the crystal's. The outer ions' other fillings weren't searched, and one may lie lower."]}, "run_times": {"this_property": ["The learned potential PET-OMat, first guess at the structure, which DFT may not use (36 atoms): 11 s on 4 vCPUs (Intel Xeon).", "The learned potential PET-OMat, screening and relaxations of candidate slabs, 4 runs: from 98 s (at most 96 atoms, 1 face) to 8.5 min (at most 200 atoms, 9 faces) on 16 vCPUs, summing to 15 min.", "r²SCAN+U relaxation in a fixed cell, 9 runs (spin-polarised): from 1.9 min (36 atoms, 45 k-points, 6 steps) to 17 min (72 atoms, 32 k-points, cell with vacuum, 10 steps) on 16 vCPUs (AMD EPYC), summing to 58 min.", "r²SCAN+U single point, 11 runs (spin-polarised): from 17 s (36 atoms, 45 k-points) to 7.4 min (72 atoms, 72 k-points, cell with vacuum) on 16 vCPUs (AMD EPYC), summing to 26 min.", "r²SCAN+U single point with band energies, 3 runs (spin-polarised): from 18 s (36 atoms, 45 k-points, bands at 1 k-point) to 12 min (180 atoms, 6 k-points, bands at 14 k-points, cell with vacuum) on 16 vCPUs (AMD EPYC), summing to 18 min.", "HSE06 single point with band energies, 2 runs (36 atoms, 45 k-points, bands at 2 k-points, spin-polarised): 86 to 94 s each on 32 vCPUs (AMD EPYC).", "PBEsol+U single point, 2 runs (36 atoms, 12 k-points, spin-polarised): 20 s each on 4 vCPUs (AMD EPYC).", "PBEsol+U search for the lowest filling of the orbitals (36 atoms, 12 k-points, spin-polarised, light settings): 2.1 min on 4 vCPUs (AMD EPYC).", "HSE06 single point (108 atoms, 4 k-points, spin-polarised, cell with vacuum): 4.3 h on 32 vCPUs (Intel Xeon).", "HSE06 single point, unfinished (72 atoms, 6 k-points, spin-polarised, cell with vacuum): 20 h on 16 vCPUs (AMD EPYC).", "Together these used 490 vCPU-hours.", "These runs were for 3 cuts of its faces together."]}}